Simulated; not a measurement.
{"formula": "Ca2Pt4CuSn3", "space_group": "P-4m2", "property": "optical response and colour of a metal", "method": {"name": "r²SCAN", "program": "dft", "known_error": "In our tests on 21 metals, its reflectance near 633 nm missed the measured one by 4 percentage points in the median, but by 19 to 28 in copper, TiN and AuAl₂, and in an earlier test by 38 in VN."}, "notes": ["The spectrum is that of independent particles, without local fields or spin–orbit coupling. The free electrons' damping isn't calculated, but taken as 0.1 eV. The transitions between bands are smeared by 0.1 eV, and their lifetimes, which would smooth peaks and dips, are left out.", "A reflectance is a flat surface's at normal incidence, and the colour is that of its mirror reflection in daylight. They and ε are means over polarisations. The film is free-standing and has that mean ε, and the sunlight is AM1.5G. The sphere is far smaller than the wavelength, and a value for a range is a mean over photon energy.", "The lowest plasmon is taken as the first energy at which ε₁ rises through zero with an ε₂ under 2, or under 5 if that zero is sharp. The strongest peak of energy loss can lie far higher. Over 8 eV ε₁ often grazes zero, so the plasmon can be many eV wide, and another zero could have counted. Its energy hasn't been tested against measurement."], "values": {"unscreened_plasma_energy_of_free_electrons_eV": 4.13, "least_unscreened_plasma_energy_over_polarisations_eV": 3.55, "polarisation_of_plasmon_and_onset": "across c", "lowest_plasmon_eV": 12.72, "interband_onset_eV": null, "reflectance_percent": {"450 nm": 44, "550 nm": 56, "633 nm": 63, "650 nm": 64}, "permittivity_at_633_nm": {"ε1": -8.5, "ε2": 13}, "interband_ε2": {"0.5 eV": 78, "0.75 eV": 38, "1 eV": 25, "1.25 eV": 28, "1.5 eV": 22, "2 eV": 12, "3 eV": 7.7, "5 eV": 6.2}, "plasmonic_quality_−ε1/ε2_at_633_nm": 0.66, "colour_CIELAB": {"L*": 80, "a*": 1, "b*": 12, "C*": 12}, "sunlight_absorbed_by_an_opaque_piece_percent": 38, "daylight_through_a_10_nm_film_percent": 37, "width_of_hyperbolic_range_eV": 0.0, "absorption_of_a_small_sphere_in_water_um2_per_um3": {"400 to 700 nm": 26, "700 to 1350 nm": 5.5}, "mean_interband_ε2_from_800_to_2500_nm": 33}, "structure": {"cell": {"a": 4.217, "c": 11.666}, "sites": [["Ca", "2g", 0, 0.5, 0.2682], ["Pt", "1a", 0, 0, 0], ["Pt", "1b", 0.5, 0.5, 0], ["Pt", "2g", 0, 0.5, 0.6382], ["Cu", "1c", 0.5, 0.5, 0.5], ["Sn", "1d", 0, 0, 0.5], ["Sn", "2g", 0, 0.5, 0.8611]], "relaxed_in": "r²SCAN", "starting_structure": "a calculated one from the Alexandria database"}, "ground_state": {"method": "r²SCAN", "program": "dft", "energy_above_hull_meV_per_atom": 69, "magnetic_order": "none"}, "notes_on_the_results": {"notes": ["The free electrons' plasma energy is 4.13 eV (4.4 across c and 3.6 along c). The plasmon is given for light polarised across c, where the crystal conducts best. That polarisation's ε₁ first rises through zero at 3.56 eV, but with an ε₂ of 6.9 that is too damped to count as a plasmon. The lowest zero that is sharp, or has little loss, is the plasmon at 12.72 eV.", "For light polarised across c, the ε₂ of the transitions between bands is already over 1 at 0.3 eV, the lowest energy that is looked at, so no onset is given. A clear window, in which it stays under 1 just above the plasmon, is looked for only where the plasmon lies under 5 eV.", "At 633 nm, depending on the polarisation, it reflects 61% across c and 67% along c, a contrast of 5 points by the unrounded values.", "The absorption of a small sphere of it in water has no strong, clear peak between 0.5 and 5 eV, but rises to 74 μm² per μm³ by 5 eV. The sphere's plasmon needs ε₁ near −3.5 and a small ε₂.", "From 5.80 eV to 7.75 eV, ε₁ is negative for one polarisation and positive for another, and that is the widest of several such stretches. But to count as hyperbolic it has to be larger in size than ε₂ in both, and no such range is 0.05 eV wide. Within that stretch it comes nearest at 6.40 eV, where ε is 0.46 + 4.5i across c and −1.5 + 3.8i along c."]}, "run_times": {"this_property": ["r²SCAN single point with independent-particle optics (10 atoms, 300 k-points, 75-point k-mesh for the optics, 171 bands, k·p interpolation between the k-points): 2.5 min on 4 vCPUs (Intel Xeon)."]}}